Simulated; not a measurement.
{"formula": "Li2Ti2O5", "space_group": "C2/m", "property": "relaxed structure and formation energy", "method": {"name": "r²SCAN", "program": "dft", "known_error": "On oxides and halides in our tests, it missed measured formation enthalpies by 0.07 eV per atom and volumes by 1% on average. Its competing phases and elements may have used any of our builds. Put on one zero, their energies agreed within 0.13 meV per atom in nine of ten, but about one magnetic run in fifty ended in another state."}, "notes": ["A learned potential took the relaxation's first steps, and DFT finished it. No distortion of lower symmetry was looked for, except any that an order of spins or orbitals brings, so the crystal may be unstable against one.", "The hull is built from a list of measured and predicted phases of these elements, in the same method. Most of those were relaxed by a learned potential and then loosely by DFT, which in a few left the potential's cell as it was.", "In our tests the cohesive energies of 22 transition metals missed by 0.4 eV per atom on average, and a compound carries its elements' errors in proportion.", "A label such as O1 counts that element's sites, in the structure's order.", "The formation energy is relative to bcc Li, ω-Ti (lower in r²SCAN than its usual form) and O₂ molecules.", "In a wide-gap oxide of Ti, V, Nb, Ta, Mo or W, the gap in r²SCAN is typically 0 to 15% below the measured edge of absorption, by our tests."], "values": {"formation_energy_eV_per_atom": -2.948, "energy_above_hull_meV_per_atom": 75, "cohesive_energy_eV_per_atom": 5.92, "band_gap_eV": 3.81, "gap_is_direct": true, "least_direct_gap_eV": 3.81, "density_g_per_cm3": 2.78, "volume_Å3_per_atom": 12.6, "magnetic_order": "none", "dimensions_of_bonding": 3, "is_polar": false, "nearest_neighbours_Å": {"Ti–O": 1.74, "Li–O": 1.94}, "neighbours": {"Li": "4 O (2 at 1.94, 1 at 1.98 and 1 at 2.09 Å) [LiO₄, with angles of 86, 95, 117 and 126°]", "Ti": "5 O (4 at 1.74 to 1.92 and 1 at 2.21 Å)", "O1": "2 Ti at 1.82 Å (180° apart)", "O2": "1 Ti at 1.74 Å and 3 Li (2 at 1.94 and 1 at 2.09 Å)", "O3": "3 Ti (2 at 1.92 and 1 at 2.21 Å) and 1 Li at 1.98 Å"}, "shortest_distances_of_other_pairs_Å": {"Li–Li": 2.72, "Li–Ti": 2.89, "Ti–Ti": 3.25}, "lowest_mixture_of_other_formulas": [{"formula": "Li2TiO3", "space_group": "C2/c", "share_of_atoms": 0.667, "formation_energy_eV_per_atom": -2.871, "structure_is_from": "the Materials Project"}, {"formula": "TiO2", "space_group": "I4_1/amd", "share_of_atoms": 0.333, "formation_energy_eV_per_atom": -3.326, "structure_is_from": "the Materials Project"}], "energy_above_that_mixture_meV_per_atom": 75}, "measured": ["Measured on Li2Ti2O5 (cubic): density 3.5 g/cm³."], "structure": {"cell": {"a": 12.356, "b": 3.455, "c": 5.317, "beta": 92.32}, "sites": [["Li", "4i", 0.3287, 0, 0.4315], ["Ti", "4i", 0.1448, 0, 0.0775], ["O", "2a", 0, 0, 0], ["O", "4i", 0.1597, 0, 0.4052], ["O", "4i", 0.323, 0, 0.059]], "relaxed_in": "r²SCAN", "before_relaxation": {"source": "a calculated one from the Alexandria database", "space_group": "C2/m", "cell": {"a": 12.522, "b": 3.468, "c": 5.449, "beta": 92.95}, "sites": [["Li", "4i", 0.3285, 0, 0.4316], ["Ti", "4i", 0.1445, 0, 0.0756], ["O", "2a", 0, 0, 0], ["O", "4i", 0.1598, 0, 0.3987], ["O", "4i", 0.3237, 0, 0.0613]]}}, "notes_on_the_results": {"notes": ["Through its 4 O, Li shares edges with 2 Li and 1 Ti, and corners with 2 Li (Li–O–Li 126°) and 4 Ti. Through its 5 O, Ti shares edges with 1 Li and 2 Ti, and corners with 4 Li and 3 Ti (Ti–O–Ti 128 to 180°).", "The TiO₂ in the mixture lies 14 meV per atom below its usual form, which is in space group P4_2/mnm (COD 9001681).", "Learned potentials relaxed some other structures of this formula and put them higher, and DFT didn't calculate them, so one may still be lower. The nearest are in space groups Ccc2 and Pbcn, and are estimated to lie about 10 and 15 meV per atom higher.", "The relaxed crystal is itself among the listed phases, one built by analogy.", "No moments survive from a start with parallel spins.", "The band gap is direct, at Γ."]}, "run_times": {"relaxation_and_ground_state": ["The learned potential PET-MAD, first guess at the structure, which DFT may not use (9 atoms): 16 s on 4 vCPUs (AMD EPYC).", "r²SCAN single point, 2 runs (9 atoms): 8 s (100 k-points, spin-polarised) and 14 s (360 k-points) on 4 vCPUs (Intel Xeon).", "r²SCAN relaxation (9 atoms, 100 k-points, 6 steps): 14 s on 4 vCPUs (Intel Xeon).", "r²SCAN single point with band energies, 2 runs (9 atoms, 100 k-points): 9 s (bands at 5 k-points) and 16 s (bands at 157 k-points) on 4 vCPUs (Intel Xeon).", "Together these used 5.1 vCPU-minutes."]}}